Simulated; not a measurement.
{"title": "Infrared bands before and after a step. Co-reactant's ligand exchange, on hydroxylated monoclinic HfO₂(-111), with 2.3 terminal OH and 2.3 bridging OH per nm²: first MoO₂Cl₂ binds at O–H and loses Cl as HCl; and in this step H₂O replaces the grafted group's Cl with OH, releasing HCl", "sort": "co-reactant's ligand exchange", "process": "Steps of this sort occur in a co-reactant's half-cycle of atomic layer deposition. These molecules and this surface are one of many combinations that were calculated for comparison, and need not be a working process.", "equation": "O–MoO₂Cl* + H₂O → O–MoO₂(OH)* + HCl", "notation": "A star marks what is bound to the surface. The atoms before a grafted atom count the surface's hydrogens that its ligands have taken, and it may be bonded to more.", "surface": "hydroxylated monoclinic HfO₂(-111), with 2.3 terminal OH and 2.3 bridging OH per nm², carrying the product of O–H* + MoO₂Cl₂ → O–MoO₂Cl* + HCl. Its Mo atom is bonded to two O of the face's own", "molecules": ["MoO₂Cl₂, dichlorodioxomolybdenum", "H₂O, water", "HCl, hydrogen chloride"], "series": [{"series": "on several surfaces: first MoO₂Cl₂ binds at X–H and loses Cl as HCl; and in this step H₂O replaces the grafted group's Cl with OH, releasing HCl", "what_changes": "the surface", "here": "hydroxylated monoclinic HfO₂(-111), with 2.3 terminal OH and 2.3 bridging OH per nm²"}, {"series": "on hydroxylated monoclinic HfO₂(-111), with 2.3 terminal OH and 2.3 bridging OH per nm²: first a precursor of Mo binds at O–H and loses Cl as HCl; and in this step H₂O replaces the grafted group's Cl with OH, releasing HCl", "what_changes": "the rest of the precursor", "here": "MoO₂Cl₂"}], "method": {"structures": "The slab was cut from the bulk crystal, with 3 trilayers, of which the lowest is held. Water was split on it, at places that were sought with the learned potential PET-MAD and ranked in r²SCAN+rVV10. Its back has the same ending, which is held too. The cell has r²SCAN+rVV10's own lattice constants. A terminal OH can lean over to bridge two Hf at almost no change of energy, so an adsorbate can move it. On the like face of ZrO₂ every OH is bridging. A learned potential (or in a few steps a rule) proposed the step's product, and r²SCAN+rVV10 in our DFT code relaxed it and the surface before the step. Lower forms may exist. The periodic cell is 11.87 by 12.09 Å at 114°, with about 10 Å of vacuum along z. For this record each method relaxed all but the 45 held atoms again, in that same cell, by our quasi-Newton optimiser on VASP's forces, to 0.015 eV/Å unless a doubt says otherwise.", "dft": "Plane-wave PAW DFT in VASP 6.6.1, with a cutoff of 520 eV, the Γ point alone, Gaussian smearing of 0.01 eV, a dipole correction, and no spin unless a note says so. A value is r²SCAN+rVV10's unless it names another method.", "vibrations": "Each method's force constants are from central differences of its forces, at ±0.03 Å, or ±0.015 Å for an H on C, N, O, F or another H. Only the atoms whose positions are listed move: the added and the reacting groups, some other groups whose bond to H the step stretches, shortens or turns, and some of the atoms that hold them. The others are held in place, and atoms that a translation of the slab relates share their constants.", "bands": "A band gathers nearby modes with one assignment, and gives their summed intensity and their mean wavenumber, weighted by the intensities of r²SCAN+rVV10's modes. Another method's modes, and those with every moving H replaced by D, are matched by overlap, and left out where that is poor. Modes under 300 cm⁻¹ aren't given, nor the slab's own, nor most that are dark because like groups move out of phase. A band's coupling is the kinetic energy that the held neighbours would have as free masses, as a share of its own. It's stated from 4%, where the band is less sure, and the band is left out from 8%, or from 30% for a ligand's own motion. Some that are given still lie among the slab's own phonons, and would mix with them.", "assignments": "Our code makes the assignments, by each bond's share of the potential energy and the bends' kinetic energies. Shares are rough for bends, and for bonds in a ring or a bridge, so a name with a share under half is unsure too. “On” lists a group's bonded neighbours, and a dash says nothing of a bond's order. Symmetric and antisymmetric compare a bridge's bonds to like atoms, and otherwise the like bonds of the atom that is named first. A skeletal bend changes the directions of the named atom's bonds to heavy atoms. Its share is scaled down above 1100 cm⁻¹, where such motion is mostly recoil. A force constant is the Cartesian one between the bond's two atoms, along the bond, and not a valence one.", "intensities": "An intensity is the usual double-harmonic one, per mole of cells, for only the named directions of the field. The normal one is from the slope of the whole cell's dipole, so it includes the slab's screening, and is that for a field in the vacuum. That slope is found from the forces in fields of ±0.1 V/Å in PBEsol, and otherwise from the displacements. The in-plane one sums both directions, from PBEsol's Born charges by perturbation theory, with no dipole correction. These are rough on so few k-points, and what their sum misses zero by is taken off the slab's own heavy atoms.", "anharmonicity": "“With anharmonicity” is an estimate for stretches of H, which takes each bond as a Morse oscillator whose exponent is from DFT's forces at ±0.06 Å, with one exponent for all of a carbon's H. It's rough for hydrogen-bonded groups."}, "known_errors": ["Against 27 measured bands of groups on oxides and nitrides, mostly as powders or films, r²SCAN+rVV10's wavenumbers (with anharmonicity for stretches of H, and otherwise harmonic) are a median 1.5% off, or 27 cm⁻¹, with 11 too high. 25 are within 6%, and the worst is 9% off. Of 24 differences of 20 cm⁻¹ or more between like bands, 19 have the right sign, and their median error is 60%. 2 more measured bands couldn't be matched with a calculated one. 1 hadn't finished, and couldn't turn the verdict. That missed our marks, which were a median of 2.5%, nine in ten within 6%, four signs in five, and differences to 50%.", "Intensities weren't checked on surfaces. In 21 measured bands of 8 small gases, r²SCAN+rVV10's are a median 18% off, and lie between 0.7 and 1.6 times the measured ones, which are themselves unsure by 10 to 20%.", "The former's intensities of over 10 km/mol changed by a median of under 1% (at most 87%).", "The former's intensities of over 10 km/mol changed by a median 3% (at most 25%).", "Wavenumbers are unscaled, and are for this one structure at rest, with its periodic images moving in phase. Overtones, Fermi resonances, line widths, temperature, other conformers and sites, and coupling to groups that are held are all left out."], "before_the_step": {"moving_atoms": "Hf₃MoO₄Cl", "modes_given": "6 of 27", "bands": [{"assignment": "symmetric Mo–O stretch of O on Hf and Mo", "at": "O127", "modes": 1, "harmonic_per_cm": {"r²SCAN+rVV10": 877, "rev-vdW-DF2": 851, "PBEsol": 863}, "in_plane_intensity_km_per_mol": {"PBEsol": 120}, "bond_Å": {"r²SCAN+rVV10": 1.761, "rev-vdW-DF2": 1.769, "PBEsol": 1.762}, "force_constant_eV_per_Å2": 33.4}, {"assignment": "antisymmetric Mo–O stretch of O on Hf and Mo", "at": "O121 O127 O128", "modes": 2, "harmonic_per_cm": {"r²SCAN+rVV10": 821, "rev-vdW-DF2": 798, "PBEsol": 807}, "range_per_cm": [812, 832], "by_field_per_cm": {"normal": 829, "in_plane": 821}, "normal_intensity_km_per_mol": {"r²SCAN+rVV10": 22, "rev-vdW-DF2": 26, "PBEsol": 27}, "bond_Å": {"r²SCAN+rVV10": 1.774, "rev-vdW-DF2": 1.784, "PBEsol": 1.777}, "force_constant_eV_per_Å2": 31.4}, {"assignment": "antisymmetric Hf–O stretch of O on three Hf and Mo", "at": "O109", "share_percent": 45, "mixed_with": "Hf–O stretch of O on Hf and Mo (25%); Mo–O stretch of O on three Hf and Mo (22%)", "coupling_percent": 6, "modes": 1, "harmonic_per_cm": {"r²SCAN+rVV10": 539, "rev-vdW-DF2": 522, "PBEsol": 523}, "normal_intensity_km_per_mol": {"r²SCAN+rVV10": 0.0, "rev-vdW-DF2": 0.2, "PBEsol": 0.0}, "in_plane_intensity_km_per_mol": {"PBEsol": 150}, "bond_Å": {"r²SCAN+rVV10": 2.172, "rev-vdW-DF2": 2.17, "PBEsol": 2.17}, "force_constant_eV_per_Å2": 3.6}, {"assignment": "Hf–O stretch of O on Hf and Mo", "at": "O121", "share_percent": 43, "mixed_with": "antisymmetric Hf–O stretch of O on three Hf and Mo (29%); Mo–O stretch of O on three Hf and Mo (20%)", "coupling_percent": 5, "modes": 1, "harmonic_per_cm": {"r²SCAN+rVV10": 510, "rev-vdW-DF2": 491, "PBEsol": 495}, "normal_intensity_km_per_mol": {"r²SCAN+rVV10": 14, "rev-vdW-DF2": 15, "PBEsol": 12}, "bond_Å": {"r²SCAN+rVV10": 2.197, "rev-vdW-DF2": 2.214, "PBEsol": 2.196}, "force_constant_eV_per_Å2": 2.7}, {"assignment": "Mo–Cl stretch of Cl on Mo", "at": "Cl129", "share_percent": 69, "mixed_with": "Hf–O stretch of O on Hf and Mo (27%)", "modes": 1, "harmonic_per_cm": {"r²SCAN+rVV10": 410, "rev-vdW-DF2": 394, "PBEsol": 403}, "normal_intensity_km_per_mol": {"r²SCAN+rVV10": 4.9, "rev-vdW-DF2": 3.4, "PBEsol": 0.1}, "in_plane_intensity_km_per_mol": {"PBEsol": 6.3}, "bond_Å": {"r²SCAN+rVV10": 2.27, "rev-vdW-DF2": 2.274, "PBEsol": 2.262}, "force_constant_eV_per_Å2": 13.8}], "strongest_left_out_for_their_coupling": ["antisymmetric Hf–O stretch of O on three Hf and Mo", "Mo–O stretch of O on three Hf and Mo", "Hf–O stretch of O on Hf and Mo", "skeletal bend at Mo on Cl and four O"], "agreement": "rev-vdW-DF2's wavenumbers lie a mean 3.3% below r²SCAN+rVV10's, and it agrees on the order of 4 of 4 pairs of bands 20 to 200 cm⁻¹ apart. PBEsol's wavenumbers lie a mean 2.2% below r²SCAN+rVV10's, and it agrees on the order of 4 of 4 pairs of bands 20 to 200 cm⁻¹ apart."}, "after_the_step": {"moving_atoms": "Hf₃MoHO₅", "modes_given": "8 of 30", "bands": [{"assignment": "O–H stretch of OH on Mo", "at": "O130", "modes": 1, "harmonic_per_cm": {"r²SCAN+rVV10": 3806, "rev-vdW-DF2": 3680, "PBEsol": 3706}, "with_anharmonicity_per_cm": 3620, "harmonic_with_D_per_cm": 2771, "bond_Å": {"r²SCAN+rVV10": 0.963, "rev-vdW-DF2": 0.973, "PBEsol": 0.973}, "force_constant_eV_per_Å2": 49.7}, {"assignment": "symmetric Mo–O stretch of O on Hf and Mo", "at": "O127", "modes": 1, "harmonic_per_cm": {"r²SCAN+rVV10": 879, "rev-vdW-DF2": 854, "PBEsol": 865}, "harmonic_with_D_per_cm": 879, "bond_Å": {"r²SCAN+rVV10": 1.763, "rev-vdW-DF2": 1.772, "PBEsol": 1.765}, "force_constant_eV_per_Å2": 33.6}, {"assignment": "Mo–O stretch of O on Hf and Mo", "at": "O121 O127 O128", "modes": 1, "harmonic_per_cm": {"r²SCAN+rVV10": 825, "rev-vdW-DF2": 801, "PBEsol": 809}, "harmonic_with_D_per_cm": 824, "bond_Å": {"r²SCAN+rVV10": 1.782, "rev-vdW-DF2": 1.792, "PBEsol": 1.786}, "force_constant_eV_per_Å2": 30.4}, {"assignment": "antisymmetric Mo–O stretch of O on Hf and Mo", "at": "O121 O128", "modes": 1, "harmonic_per_cm": {"r²SCAN+rVV10": 796, "rev-vdW-DF2": 775, "PBEsol": 782}, "harmonic_with_D_per_cm": 796, "bond_Å": {"r²SCAN+rVV10": 1.789, "rev-vdW-DF2": 1.798, "PBEsol": 1.793}, "force_constant_eV_per_Å2": 28.7}, {"assignment": "Mo–O stretch of OH on Mo", "at": "O130", "modes": 1, "harmonic_per_cm": {"r²SCAN+rVV10": 724, "rev-vdW-DF2": 700, "PBEsol": 713}, "harmonic_with_D_per_cm": 705, "bond_Å": {"r²SCAN+rVV10": 1.873, "rev-vdW-DF2": 1.882, "PBEsol": 1.871}, "force_constant_eV_per_Å2": 23.2}, {"assignment": "antisymmetric Hf–O stretch of O on three Hf and Mo", "at": "O109", "share_percent": 70, "coupling_percent": 8, "modes": 1, "harmonic_per_cm": {"r²SCAN+rVV10": 583, "rev-vdW-DF2": 568, "PBEsol": 566}, "harmonic_with_D_per_cm": 582, "bond_Å": {"r²SCAN+rVV10": 2.219, "rev-vdW-DF2": 2.217, "PBEsol": 2.223}, "force_constant_eV_per_Å2": 1.4}, {"assignment": "bend of OH on Mo", "at": "O130", "share_percent": 35, "mixed_with": "Hf–O stretch of O on Hf and Mo (17%)", "modes": 1, "harmonic_per_cm": {"r²SCAN+rVV10": 577, "rev-vdW-DF2": 553, "PBEsol": 551}, "in_plane_intensity_km_per_mol": {"PBEsol": 1.3}}, {"assignment": "Hf–O stretch of O on Hf and Mo", "at": "O121 O128", "share_percent": 41, "mixed_with": "Mo–O stretch of O on three Hf and Mo (31%)", "modes": 1, "harmonic_per_cm": {"r²SCAN+rVV10": 503, "rev-vdW-DF2": 483, "PBEsol": 483}, "bond_Å": {"r²SCAN+rVV10": 2.19, "rev-vdW-DF2": 2.207, "PBEsol": 2.189}, "force_constant_eV_per_Å2": 3.0}], "strongest_left_out_for_their_coupling": ["antisymmetric Hf–O stretch of O on three Hf and Mo", "Hf–O stretch of O on Hf and Mo"], "agreement": "rev-vdW-DF2's wavenumbers lie a mean 3.2% below r²SCAN+rVV10's, and it agrees on the order of 10 of 10 pairs of bands 20 to 200 cm⁻¹ apart. PBEsol's wavenumbers lie a mean 2.6% below r²SCAN+rVV10's, and it agrees on the order of 10 of 10 pairs of bands 20 to 200 cm⁻¹ apart."}, "difference_spectrum": {"about": "r²SCAN+rVV10's harmonic spectrum of the moving groups alone, after the step less before, for a field along the normal, with Gaussian lines 20 cm⁻¹ wide at half height. These are its largest peaks above 950 cm⁻¹ that come from the bands given, each as the km/mol of one line of the same height. A band that only shifts makes a loss beside a gain, though one of the two can be too low or too weak to be listed. Gases aren't included. Nor are any groups that were held, whose intensities can change by as much or more, as an adsorbate screens or turns them.", "peaks": [{"per_cm": 3806, "mostly": "O–H stretch of OH on Mo"}], "held_groups": "By PBEsol's forces in fields of ±0.1 V/Å, and with each bond as a local mode, the held bonds' stretches' summed normal intensity goes from 97 to 97 km/mol for 5 O–H."}, "run_times": ["r²SCAN+rVV10 relaxation in VASP, after a rough warm-up in PBEsol, 3 runs (129 to 130 atoms): 1,325 to 6,424 s each on 32 vCPUs (AMD EPYC, Intel Xeon).", "r²SCAN+rVV10 force constants and dipole derivatives by finite differences in VASP, after a rough warm-up in PBEsol, 9 runs (129 to 130 atoms): 2,667 to 16,945 s each on 32 vCPUs (AMD EPYC, Intel Xeon).", "rev-vdW-DF2 relaxation in VASP, after a rough warm-up in PBEsol, 3 runs (129 to 130 atoms): 1,636 to 9,301 s each on 16 vCPUs (AMD EPYC).", "rev-vdW-DF2 force constants and dipole derivatives by finite differences in VASP, after a rough warm-up in PBEsol, 8 runs (129 to 130 atoms): 2,118 to 13,988 s each on 16 vCPUs (AMD EPYC, Intel Xeon).", "PBEsol relaxation in VASP, after a rough warm-up in PBEsol, 3 runs (129 to 130 atoms): 794 to 8,996 s each on 16 vCPUs (AMD EPYC).", "PBEsol force constants and dipole derivatives by finite differences in VASP, after a rough warm-up in PBEsol, 8 runs (129 to 130 atoms): 1,222 to 7,856 s each on 16 vCPUs (AMD EPYC, Intel Xeon).", "PBEsol Born charges by perturbation theory in VASP, after a rough warm-up in PBEsol, 2 runs (129 to 130 atoms): 5,794 to 6,568 s each on 16 vCPUs (AMD EPYC).", "PBEsol forces in two fields along the normal in VASP, after a rough warm-up in PBEsol, 2 runs (129 to 130 atoms): 971 to 1,963 s each on 16 vCPUs (AMD EPYC)."]}